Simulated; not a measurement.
{"formula": "Tb4FeGa12", "space_group": "Im-3m", "property": "surface energy and work function", "of": {"face": "(1 1 0)", "terminations": ["Tb2Ga2, with 2 Ga at 1.27 Å beneath it as cut", "2 Ga, with 2 Ga at 0.24 Å and Tb2FeGa2 at 1.75 Å beneath it as cut"]}, "method": {"name": "r²SCAN on a slab", "program": "our DFT code", "known_error": "In our r²SCAN tests on four faces of Fe and Ni, work functions were 0.25 to 1.0 eV too low, and Fe's mean surface energy matched measurement; other magnets' are untested."}, "notes": ["The slab was started in the crystal's magnetic order, and no other was tried at the face.", "The surface stress is rough: in our test on one face of a metal, it went from 0.8 to 1.9 N/m with the mesh and the thickness.", "The moments are sizes, for each element's outermost atoms, however deep those lie. Each is within a sphere whose radius is about 0.4 of its atom's shortest bond, so a change in that bond at the face changes the value by that alone.", "The cut breaks 23.2 Ga–Ga (2.79 to 3.02 Å) and 23.2 Tb–Ga (3.02 to 3.04 Å) bonds per nm², for the two new faces together.", "The slab's two sides differ, so its energy and stress are their means, and any pair of numbers is in the order of the terminations.", "The slab is bare and stoichiometric. A learned potential (PET-OMat) chose its cut and starting positions, from which r²SCAN relaxed it, with its middle held. A reconstruction may have been missed, and no other thickness was tried.", "The remaining notes are on the crystal's structure and ground state.", "Tb is calculated as trivalent, with its 4f electrons held in the core, so their moment and levels are left out. Its PAW file is pslibrary's, regenerated with an added f projector that was set by agreement with VASP.", "r²SCAN puts the magnetic metals Cr, Fe and Co too low in energy beside many of their compounds, so one that has been made can seem unstable, most of all where that element is among its competing phases.", "r²SCAN can give a metal moments that are too large, or that the real one lacks, and can choose the wrong order."], "values": {"mean_surface_energy_J_per_m2": 1.3, "work_function_eV": [3.45, 4.02], "mean_tensile_surface_stress_averaged_over_directions_N_per_m": 0.7, "outer_atoms_move_out_from_slab_middle_A": [{"Tb": -0.12, "Ga": 0.08}, {"Ga": -0.2}], "moment_within_spheres_of_topmost_atoms_μB": [{"Fe": 2.51}, {"Fe": 2.13}], "their_moment_within_spheres_in_the_crystal_μB": [{"Fe": 2.39}, {"Fe": 2.39}]}, "structure": {"cell": {"a": 8.552}, "sites": [["Tb", "8c", 0.25, 0.25, 0.25], ["Fe", "2a", 0, 0, 0], ["Ga", "12d", 0.25, 0, 0.5], ["Ga", "12e", 0.2897, 0, 0]], "relaxed_in": "r²SCAN", "starting_structure": "a measured one from the Crystallography Open Database", "slab": {"atoms": 34, "thickness_A": 12.1, "surface_cell": {"a": 7.41, "b": 7.41, "gamma": 109.5}}}, "ground_state": {"method": "r²SCAN", "program": "our DFT code", "energy_above_hull_meV_per_atom": 9, "magnetic_order_without_4f_moments": "ferromagnetic"}, "notes_on_the_results": {"notes": ["Another cut of this face gives 1.24 J/m², as the mean of its two sides."]}, "run_times": {"this_property": ["The learned potential PET-OMat, first guess at the structure, which DFT may not use (17 atoms): 8 s on 4 vCPUs (AMD EPYC).", "The learned potential PET-OMat, screening and relaxations of candidate slabs, 4 runs: from 43 s (at most 96 atoms, 1 face) to 87 s (at most 96 atoms, 6 faces) on 16 vCPUs, summing to 4.7 min.", "Our DFT code, r²SCAN relaxation in a fixed cell, 5 runs (spin-polarised, cell with vacuum): from 1.8 min (34 atoms, 25 k-points, 6 steps) to 4.6 min (68 atoms, 15 k-points, 7 steps) on 16 vCPUs, summing to 17 min.", "Our DFT code, r²SCAN single point, 9 runs (spin-polarised): from 84 s (17 atoms, 704 k-points) to 9.7 min (85 atoms, 25 k-points, cell with vacuum) on 16 vCPUs, summing to 32 min.", "Together these used 14 vCPU-hours.", "These runs were for 5 cuts of its faces together."]}}